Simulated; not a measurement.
{"formula": "Pt12AuIn3", "space_group": "P4/mmm", "property": "orbital make-up of the electronic states", "method": {"name": "r²SCAN, with Löwdin's projections of the states", "program": "our DFT code", "known_error": "In our tests on 61 crystals, our DFT code and VASP agreed within 0.05 eV on a centre and 1 point on a share nine times in ten, but another choice of orbitals often changes a share by 10 to 60% of itself, and typically moves a centre by 0.1 eV, or by 0.3 for an early metal's d and 0.7 for a metal's p."}, "notes": ["Our DFT code projects the states on free atoms' orbitals, made orthogonal by Löwdin's method, and our own script averages over energy, so counts and shares are approximate.", "A shell's centre is the mean energy of the middle 80% of its filled states, over all its element's atoms, and its marks are the means around their 10% and 90% points. Its count includes its share of the bonds, so a formally empty shell has one too.", "Energies are from the Fermi level, and states are counted down to −12 eV, or −17 for In 5s and In 5p. A shell may have gaps between its marks, so its centre is a mean and needn't be a level. Weight in a distant band can pull a mark far out, and the centre too.", "Densities of states are of both spins, and are converged to about 5%, except beside narrow peaks and in dips. Those at the Fermi level are averaged over about 0.1 eV, so beside a steep edge they take in its tail.", "The rest of the states lies in shells that aren't named, such as most elements' outer s, or in no orbital, as between the atoms. Most metals' empty p shells aren't projected on, so their neighbours' counts and shares take in part of that weight.", "These states are calculated without spin–orbit coupling, which would split Au 5d, In 5p and Pt 5d."], "values": {"filled_shells": {"Pt 5d": {"electrons_per_atom": 9.0, "centre_eV": -3.12, "lower_mark_eV": -5.6, "upper_mark_eV": -0.9}, "Au 5d": {"electrons_per_atom": 9.6, "centre_eV": -4.42, "lower_mark_eV": -6.3, "upper_mark_eV": -1.4}, "In 5s": {"electrons_per_atom": 1.1, "centre_eV": -6.7, "lower_mark_eV": -9.2, "upper_mark_eV": -0.8}, "In 5p": {"electrons_per_atom": 2.1, "centre_eV": -4.78, "lower_mark_eV": -7.7, "upper_mark_eV": -1.7}}, "states_at_the_fermi_level_per_eV_per_atom": 0.98, "mean_states_per_eV_per_atom_in_ranges_from_the_fermi_level": {"−1.5 to 0 eV": 1.05, "−0.3 to 0 eV": 0.9, "0 to 0.3 eV": 0.75, "0 to 1.5 eV": 0.31}, "shares_at_the_fermi_level_percent": {"Pt 5d": 81, "In 5s": 4, "Au 5d": 3, "In 5p": 2, "the rest": 11}, "states_at_the_fermi_level_per_eV_per_atom_of_its_element": {"Pt 5d": 1.06, "Au 5d": 0.43, "In 5s": 0.19, "In 5p": 0.12}}, "structure": {"cell": {"a": 4.007, "c": 16.031}, "sites": [["Pt", "1a", 0, 0, 0], ["Pt", "1b", 0, 0, 0.5], ["Pt", "2g", 0, 0, 0.2498], ["Pt", "4i", 0, 0.5, 0.1249], ["Pt", "4i", 0, 0.5, 0.3745], ["Au", "1c", 0.5, 0.5, 0], ["In", "1d", 0.5, 0.5, 0.5], ["In", "2h", 0.5, 0.5, 0.2486]], "relaxed_in": "r²SCAN", "starting_structure": "a calculated one from the Alexandria database"}, "ground_state": {"method": "r²SCAN", "program": "our DFT code", "energy_above_hull_meV_per_atom": 23, "magnetic_order": "none"}, "notes_on_the_results": {"notes": ["Within 1.5 eV of the Fermi level the density of states, per eV and atom and averaged over about 0.1 eV, is highest (1.51) at the lower end of that range. Within 1.5 eV of the Fermi level it is lowest (0.098) at +1.10 eV."]}, "run_times": {"this_property": ["Our DFT code, r²SCAN single point with density of states (16 atoms, 243 k-points, 1,024-point k-mesh for the density of states): 36 s on 16 vCPUs (AMD EPYC)."]}}